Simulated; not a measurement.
{"formula": "Bi4V2O11", "space_group": "Cm", "property": "refractive index and optical absorption", "method": {"name": "r²SCAN with spin–orbit coupling, by independent particles, with the shift that would give HSE06's gap without the coupling, and without excitons, local fields or phonons", "program": "dft", "known_error": "In our tests it missed 15 measured gaps of compounds of Tl, Pb or Bi by 0.4 eV on average, mostly too low, and eight refractive indices were 4% too high."}, "notes": ["Each transition is smeared by 0.1 eV, which limits how well an onset is placed.", "The onsets share the error of HSE06's gap. In our tests on 25 oxides of early transition metals to which it gave 2 to 4 eV, HSE06 missed the measured gap, mostly an edge of absorption, by 0.4 eV on average, and was usually too wide.", "The remaining notes are on the crystal's structure and ground state.", "With spin–orbit coupling a gap in r²SCAN is usually too narrow, so it needn't be nearer the real one than the gap without."], "caution": "The crystal's structure or ground state is in some doubt; see the notes after the results.", "structure": {"cell": {"a": 6.054, "b": 14.491, "c": 5.967, "beta": 101.22}, "sites": [["Bi", "4b", 0, 0.1653, 0], ["Bi", "4b", -0.0071, 0.3308, 0.5028], ["V", "2a", 0.4486, 0, 1.0067], ["V", "2a", 0.9811, 0, 0.5337], ["O", "2a", 0.0846, 0, 0.2999], ["O", "2a", 0.2053, 0, 0.7801], ["O", "2a", 0.6775, 0, 0.899], ["O", "4b", 0.2113, 0.2482, 0.8309], ["O", "4b", 0.1438, 0.234, 0.3171], ["O", "4b", 0.3372, 0.3993, 0.5449], ["O", "4b", 0.4376, 0.0995, 0.1566]], "relaxed_in": "r²SCAN", "starting_structure": "a calculated one from the Materials Project"}, "values": {"refractive_index_at_long_wavelengths": 2.28, "electronic_permittivity": 5.21, "refractive_index_at_589_nm": 2.38, "refractive_index_at_589_nm_by_polarisation": {"along b": 2.37, "at 27° from c": 2.38, "at 39° from a": 2.39}, "birefringence_at_long_wavelengths": 0.024, "birefringence_at_589_nm": 0.019, "abbe_number": 17, "onset_of_direct_absorption_at_1_per_μm_eV": 3.61, "onset_above_band_gap_eV": 0.13, "onset_of_direct_absorption_at_10_per_μm_eV": 3.98, "direct_absorption_at_589_nm_per_μm": 0, "efficiency_of_an_ideal_solar_cell_0.5_μm_thick_by_direct_absorption_percent": 0.8}, "measured": ["Measured on Bi2VO5.5 (alloy): refractive index 2.4 (film, at 532 nm).", "Measured on Bi2VO5.5 (alloy): refractive index 2.42 (visible range, exact wavelength not stated; sol-gel film annealed at 650 C, spectroscopic ellipsometry)."], "ground_state": {"method": "r²SCAN", "program": "dft", "energy_above_hull_meV_per_atom": 39, "magnetic_order": "none"}, "notes_on_the_results": {"notes": ["Every transition is moved up by 0.90 eV, which without the coupling would make the least direct gap 3.75 eV, as in HSE06. The coupling narrows r²SCAN's least direct gap by 0.16 eV, to 2.68 eV, which the shift makes 3.59 eV. It narrows r²SCAN's band gap by 0.22 eV, and the same change turns the 3.69 eV in HSE06 into 3.48 eV.", "Some polarisation reaches 1 per μm at 3.59 eV, and at 3.69 eV all of them do, a spread of 0.10 eV. The first polarisation lies along b and the last at 17° from c, 90° apart.", "Up to 11 eV, the mean ε₂, smoothed, has a peak of 6.8 at 5.9 eV.", "Without the coupling, by the same functional and shift, absorption would reach 1 per μm at 3.81 eV, which is 0.12 eV above its band gap of 3.69 eV; the spread between polarisations would be 0.18 eV; the index at 589 nm would be 2.33; the Abbe number would be 19.6; a film's efficiency would be 0.3%.", "HSE06's own gap with the coupling is 3.35 eV, where this spectrum takes 3.48.", "The remaining notes are on the crystal's structure and ground state.", "The crystal's relaxation moved far from the starting structure.", "Such an estimate is often off by about 10 meV per atom. The estimate rests on a structure that a learned potential relaxed, and DFT didn't.", "Another structure of this formula, one from the Materials Project in space group P2_1/c, lies 34 meV per atom below the crystal.", "Without spin–orbit coupling, a wide gap in r²SCAN of an oxide of Bi is typically within about 10% of the measured edge of absorption."]}, "run_times": {"this_property": ["r²SCAN single point (17 atoms, 36 k-points): 14 s on 4 vCPUs (AMD EPYC).", "HSE06 single point with band energies (17 atoms, 36 k-points, bands at 4 k-points): 51 s on 16 vCPUs (AMD EPYC).", "r²SCAN+SOC single point with band energies (17 atoms, 36 k-points, with a search for the band edges over many further k-points): 28 s on 16 vCPUs (AMD EPYC).", "r²SCAN+SOC single point with independent-particle optics (17 atoms, 40 k-points, 1,080-point k-mesh for the optics, 128 empty bands): 64 min on 16 vCPUs (AMD EPYC).", "r²SCAN single point with independent-particle optics (17 atoms, 40 k-points, 1,080-point k-mesh for the optics, 64 empty bands): 4.1 min on 16 vCPUs (AMD EPYC).", "r²SCAN single point with independent-particle optics (17 atoms, 60 k-points, 64 empty bands): 9.5 min on 4 vCPUs (AMD EPYC).", "Together these used 19 vCPU-hours."]}}